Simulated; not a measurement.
{"formula": "La3LuSe6", "space_group": "Pnnm", "property": "relaxed structure and ground state", "method": {"name": "SCAN", "program": "VASP 6.6.1", "in_general": "The crystal is relaxed with density functional theory in VASP, a plane-wave PAW code, using SCAN, a meta-GGA functional, with spin. DFT starts from a learned potential's guess (PET-MAD or PET-OMat) where that lies near the starting structure, and from the starting structure too where the guess goes far. A few collinear magnetic orders are tried wherever a moment survives, and the relaxation keeps the starting symmetry unless such an order lowers it. All this is at 0 K, for perfectly ordered crystals, without zero-point energy, spin–orbit coupling, a Hubbard U or long-range dispersion forces. VASP gives the energies, forces and stresses, and our own optimiser moves the atoms and the cell, with the stress corrected for the finite cutoff."}, "values": {"volume_Å3_per_atom": 27.27, "density_g_per_cm3": 6.49, "formation_energy_eV_per_atom": -2.248, "band_gap_eV": 0.75, "least_direct_gap_eV": 0.75, "magnetic_order": "none"}, "structure": {"cell": {"a": 14.734, "b": 17.725, "c": 4.177}, "sites": [["La", "4g", 0.2484, 0.101, 0], ["La", "4g", 0.3182, 0.8497, 0], ["La", "4g", 0.4521, 0.2811, 0], ["Lu", "2a", 0, 0, 0], ["Lu", "2c", 0, 0.5, 0], ["Se", "4g", 0.1047, 0.2466, 0], ["Se", "4g", 0.1233, 0.889, 0], ["Se", "4g", 0.1862, 0.7099, 0], ["Se", "4g", 0.1866, 0.4776, 0], ["Se", "4g", 0.4092, 0.5772, 0], ["Se", "4g", 0.4777, 0.1041, 0]], "relaxed_in": "SCAN", "starting_structure": "a measured one from the Crystallography Open Database", "before_relaxation": {"space_group": "Pnnm", "cell": {"a": 14.62, "b": 17.574, "c": 4.154}, "sites": [["La", "4g", 0.2483, 0.0998, 0], ["La", "4g", 0.3191, 0.8488, 0], ["La", "4g", 0.4509, 0.2814, 0], ["Lu", "2a", 0, 0, 0], ["Lu", "2c", 0, 0.5, 0], ["Se", "4g", 0.105, 0.2457, 0], ["Se", "4g", 0.1255, 0.8902, 0], ["Se", "4g", 0.1866, 0.7102, 0], ["Se", "4g", 0.1875, 0.4764, 0], ["Se", "4g", 0.4091, 0.5785, 0], ["Se", "4g", 0.4767, 0.1051, 0]]}}, "measured": ["Measured at 193 K: a = 14.620 Å, b = 17.574 Å and c = 4.154 Å (Jin et al., Inorganic Chemistry, 2007; COD 4338937). The relaxed volume is 2.2% larger. In the measured cell, the relaxed fractional coordinates put every atom within 0.04 Å of its measured place."], "notes_on_the_results": {"notes": ["Relaxed La₃LuSe₆: space group Pnnm, 40 atoms in the primitive cell, 27.27 Å³ per atom, 6.49 g/cm³", "Neighbours: La1 has 8 Se at 3.00 to 3.38 Å. La2 has 7 Se at 2.96 to 3.15 Å. La3 has 8 Se at 3.04 to 3.24 Å. Lu1 and Lu2 have 6 Se at 2.68 to 2.83 Å [LuSe₆ octahedron, angles 84 to 96°]. Se1 and Se3 have 5 La at 3.00 to 3.34 Å. Se2 has 1 Lu at 2.68 Å and 3 La (1 at 2.96 and 2 at 3.04 Å). Se4 has 1 Lu at 2.78 Å and 4 La (2 at 3.08 and 2 at 3.17 Å). Se5 and Se6 have 2 Lu at 2.81 to 2.83 Å (95 to 96° apart) and 3 La at 3.12 to 3.38 Å.", "Formation energy: −2.248 eV per atom, from double hcp La (space group P6_3/mmc), hcp Lu (space group P6_3/mmc, ferromagnetic in SCAN, unlike the real metal) and trigonal Se (space group P3_121).", "Magnetism: no moments survive from a start with parallel spins.", "Band gap (SCAN): 0.75 eV, direct, at Γ."]}, "run_times": {"this_calculation": ["The learned potential PET-MAD, first guess at the structure, which DFT may not use (40 atoms): 10 s on 4 vCPUs (AMD EPYC).", "VASP, SCAN single point, 3 runs (40 atoms): from 40 min (24 k-points) to 49 min (6 k-points, spin-polarised, light settings) on 16 vCPUs (AMD EPYC), summing to 2.3 h.", "The learned potential PET-OMat, finite-difference Hessian to precondition DFT's relaxation (40 atoms): 13 s on 4 vCPUs (AMD EPYC).", "VASP, SCAN relaxation (40 atoms, 10 k-points, 9 steps): 5.3 h on 16 vCPUs (AMD EPYC).", "VASP, SCAN single point with band energies (40 atoms, 24 k-points, bands at 73 k-points): 2.4 h on 16 vCPUs (AMD EPYC).", "Together these used 159 vCPU-hours."]}}